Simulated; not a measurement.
{"formula": "Zn5TeSe4", "space_group": "I-4m2", "property": "electronic permittivity and Born charges", "method": {"name": "HSE06 perturbation theory, with the ions held, on the structure from r²SCAN", "program": "dft", "known_error": "In our tests of HSE06 on 19 crystals without moments, the electronic permittivity was typically 2% from the measured one, and at worst 35% too low."}, "notes": ["Those differ slightly, which adds to the error of any difference between the runs, and can by itself fail a check.", "The indices and the reflectance, at normal incidence, hold well below the gap and above the vibrations, and the polarisability is by Clausius and Mossotti's relation. A single permittivity is a mean over directions, and the single index and the reflectance follow from the mean electronic permittivity. The principal indices are listed lowest first, and the birefringence is their spread.", "Tensors have x along a and y in the plane of a and b, and a Born tensor is that of the atom at its site's listed position, with a row for each direction of the field. An element's sites are numbered in the structure's order.", "The structure's stability wasn't tested in HSE06.", "The values leave out spin–orbit coupling.", "The remaining notes are on the crystal's structure and ground state.", "The gap in r²SCAN is typically 20 to 30% too narrow, by our tests.", "With spin–orbit coupling a gap in r²SCAN is usually too narrow, so it needn't be nearer the real one than the gap without."], "caution": "Some of these results are doubtful; see the notes after them.", "values": {"electronic_permittivity": 6.34, "refractive_index": 2.52, "principal_refractive_indices": [2.514, 2.521, 2.521], "birefringence": 0.007, "reflectance_below_the_gap": 0.186, "electronic_polarisability_Å3_per_formula_unit": 36.5, "electronic_permittivity_tensor": [[6.36, 0, 0], [0, 6.36, 0], [0, 0, 6.32]], "born_charges_e": [{"site": "Zn1", "mean": 2.12, "tensor": [[2.12, 0, 0], [0, 2.12, 0], [0, 0, 2.11]]}, {"site": "Zn2", "mean": 1.98, "tensor": [[2.02, 0, 0], [0, 1.94, 0], [0, 0, 1.98]]}, {"site": "Zn3", "mean": 2.11, "tensor": [[2.13, 0, 0], [0, 2.1, 0], [0, 0, 2.1]]}, {"site": "Te", "mean": -1.76, "tensor": [[-1.69, 0, 0], [0, -1.69, 0], [0, 0, -1.91]]}, {"site": "Se1", "mean": -2.12, "tensor": [[-2.13, 0, 0], [0, -2.13, 0], [0, 0, -2.12]]}, {"site": "Se2", "mean": -2.14, "tensor": [[-2.18, 0, 0], [0, -2.18, 0], [0, 0, -2.06]]}]}, "structure": {"cell": {"a": 4.078, "c": 28.681}, "sites": [["Zn", "2a", 0, 0, 0], ["Zn", "4e", 0, 0, 0.1937], ["Zn", "4e", 0, 0, 0.4033], ["Te", "2c", 0, 0.5, 0.25], ["Se", "4f", 0, 0.5, 0.0483], ["Se", "4f", 0, 0.5, 0.6451]], "relaxed_in": "r²SCAN", "starting_structure": "a calculated one from the Materials Project"}, "ground_state": {"method": "r²SCAN", "program": "dft", "energy_above_hull_meV_per_atom": 15, "magnetic_order": "none"}, "notes_on_the_results": {"notes": ["The field's k-mesh was a little too coarse. So HSE06's response is corrected by two thirds of the change that r²SCAN shows from that mesh to a converged one, since HSE06's electronic permittivity changed by about that share in our tests. Uncorrected, the mean electronic permittivity is 6.28."]}, "run_times": {"this_property": ["HSE06 single point (10 atoms, 25 k-points): 12 s on 16 vCPUs (AMD EPYC).", "HSE06 DFPT permittivity and Born charges with their ground state (10 atoms, 25 k-points): 7.1 min on 16 vCPUs (AMD EPYC).", "HSE06 DFPT permittivity and Born charges with their ground state (10 atoms, 81 k-points): 14 min on 32 vCPUs (AMD EPYC).", "r²SCAN DFPT permittivity and Born charges with their ground state (10 atoms, 25 k-points): 1.9 min on 4 vCPUs (AMD EPYC).", "r²SCAN DFPT permittivity and Born charges with their ground state (10 atoms, 81 k-points): 98 s on 16 vCPUs (AMD EPYC).", "r²SCAN DFPT permittivity and Born charges with their ground state (10 atoms, 81 k-points, 392-point k-mesh for the density and further k-points of its own for the field's response): 61 s on 16 vCPUs (AMD EPYC).", "Together these used 10 vCPU-hours."]}}